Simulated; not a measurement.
{"layers_of": "SiH3", "formula": "SiH3", "series": "Only the coverage changes.", "face": "C49-TiSi₂(021)", "about": "Part of a network of reactions for the thermal atomic layer deposition of TiSi2 on itself. The slab was cut from the crystal at rev-vdW-DF2's lattice (a = 3.537, b = 13.585, c = 3.572 Å), and is 8.6 Å thick, with its lowest 56% of atoms held and Si outermost. In rev-vdW-DF2 it had the lowest surface energy, by only 0.1%, of 34 endings of 9 low-index faces that aren't polar, each in its smallest cell, at chemical potentials midway between those of the film's equilibria with its two neighbouring solids. In rev-vdW-DF2's tests of this slab with Cl, CO and an adatom, a finer k-mesh than the energies' moved an energy of adsorption by up to 0.010 eV (0.7%), a wider cell (where the site was the same) by 0.01 eV (0.8%), and more held layers by 0.04 eV (3.3%), where the percentages are of those energies' mean size. By rev-vdW-DF2's static energies this ending would take up more Si even at the film's Si-poor limit, so a lone fragment here binds to a face that would probably be partly covered. The solid TiSi2 of a cycle's reactions is the usual form, against which this one's static energy is -0.015 eV an atom in rev-vdW-DF2. The film is taken to be this form of the crystal, though it may grow in another, or be amorphous.", "method": "Plane-wave PAW DFT in our DFT code. rev-vdW-DF2 made the structures and vibrations, from starts that learned potentials proposed, and r²SCAN+rVV10, optB88-vdW and RPBE are single points on those structures. optB88-vdW is close kin to rev-vdW-DF2, so their agreement shows little. RPBE has no dispersion, so it binds large fragments too weakly, to the slab and to each other. A star marks what is adsorbed. Energies are electronic, with no zero-point energy unless they say so. PET-MAD ran with D3 dispersion. The slab is Ti30Si60, with its lowest 50 atoms held, in a cell of 1.36 nm² by 25 Å, with a dipole correction. Its k-mesh is 2×2 shifted for structures and 3×3 for energies, which are extrapolated from a Gaussian smearing of 0.2 eV. Each energy had a search for lower electronic states. rev-vdW-DF2's also tested for a magnet, and the other methods have spin only where it found one. Each layer is the lowest that was found with every copy whole and touching the slab, and with no atom of the slab over about 1.8 Å from its site. It has to repeat with the cell, so an order that doesn't fit is missed. Copies may not come within bonding distance, of about 1.25 single bonds, except by metal, Si or B atoms, or as bare P. Nothing here tests a layer against breaking up, or against a compound of the film.", "known_errors": ["Against 9 binding energies of H, O and small molecules on Ru, Rh and Ir, derived from measurements, the mean absolute error was 0.33 eV (29% of the mean size) in rev-vdW-DF2, 0.49 (43%) in r²SCAN+rVV10, 0.33 (29%) in optB88-vdW and 0.29 (25%) in RPBE. In rev-vdW-DF2, all of them were too strong. RPBE's error is mostly that of NH₃ and two alkanes, which it binds too weakly or not at all. In rev-vdW-DF2, 7 differences between them of over 0.2 eV (0.61 on average) were 25% off, and 100% had the right sign. So rev-vdW-DF2 missed our pass mark (0.2 eV and 25%, with differences under 50% off and 85% right in sign). Trends between faces are barely tested. No measured case had a halogen, a precursor or a large ligand, or was on Mo or a compound.", "Against the 7 densest layers seen in vacuum on Ru and Rh, the mean absolute error was 0.10 of a layer (17% of the mean size) in rev-vdW-DF2, 0.14 (23%) in r²SCAN+rVV10, 0.10 (17%) in optB88-vdW and 0.08 (14%) in RPBE. Ours end where one more molecule binds by under 30 kT, partly at assumed temperatures, and Cl's and Br's were 56% and 31% too dense in rev-vdW-DF2, though slow sticking may limit the measured ones. Against 2 measured falls of binding with coverage on Ru, the mean absolute error was 0.18 eV (41% of the mean size) in rev-vdW-DF2, 0.15 (34%) in r²SCAN+rVV10, 0.18 (40%) in optB88-vdW and 0.07 (16%) in RPBE. So rev-vdW-DF2 met our pass mark (20% in the layers, and 0.2 eV and 50% in the falls). No measured case was of a large ligand, or on Mo or a compound.", "For 42 random fragments and faces, a search twice as long from another seed differed by 0.010 eV a copy on average over 216 counts (4% of their mean change with coverage), and 0.24 at worst, where no atom of the slab had moved by over 0.8 Å. Where one had, it was 0.037 eV a copy on average over 69 counts (11% of their mean change with coverage), and 0.23 at worst.", "In 54 random cases with no spin in the narrower cells, VASP's r²SCAN+rVV10 gave the changes in a copy's mean energy with coverage within 0.011 eV of this program's on average (2.4% of their mean size), and 0.05 eV at worst."], "search": "At each count the learned potential PET-MAD began 64 to 112 relaxations, of ordered and random arrangements and of changes to the lowest. Another learned potential also ranked the lowest, with short anneals. DFT relaxed up to 4 of each count, and a lower one may exist.", "reaction": "SiH4(g) → SiH3* + 0.5 H2(g)", "how_to_read": "A further copy's energy is the mean for those added since the row before. Structures have z from the clean slab's highest atom, and leave out H. Distances between copies leave out H. Only the last listed copy vibrates, with everything else still, and it needn't be a typical one.", "clean_face_in_rev-vdW-DF2": {"sides_Å": [[11.71, 0.0], [-1.65, 11.59]], "repeats_of_its_smallest_cell": 5, "work_function_eV": 4.95, "highest_atoms_Å": "Si 8.72 1.95 -2.32; Si 6.04 4.27 -2.32; Si 9.74 11.22 -2.32; Si 0.70 8.90 -2.32; Si 3.37 6.58 -2.32; Si 4.95 11.10 -1.83; Si 3.93 1.83 -1.83; Si 7.62 8.78 -1.83; Si 10.29 6.46 -1.83; Si 1.26 4.14 -1.83; Ti 3.24 9.13 -1.30; Ti 0.57 11.44 -1.30; Ti 5.91 6.81 -1.30; Ti 8.58 4.49 -1.31; Ti 11.25 2.17 -1.31; Ti 6.46 2.05 -1.03; Ti 3.79 4.37 -1.03; Ti 7.48 11.32 -1.03; Ti 10.16 9.00 -1.03; Ti 1.12 6.68 -1.03; Si 4.80 0.13 -0.28; Si 2.12 2.45 -0.28; Si 5.81 9.41 -0.28; Si 8.49 7.08 -0.28; Si -0.55 4.76 -0.28; Si 0.87 9.10 0.00; Si 9.91 11.42 0.00; Si 3.55 6.78 0.00; Si 6.22 4.46 0.00; Si 8.89 2.14 0.00"}, "layers": [{"copies": 1, "per_nm²": 0.7, "each_further_copy_eV": {"rev-vdW-DF2": -0.96, "r²SCAN+rVV10": -1.04, "optB88-vdW": -0.9, "RPBE": -0.44, "range": "0.60 eV, 72% of their mean size (0.14 eV without RPBE)", "signs": "agree"}, "in_rev-vdW-DF2": {"copies_by_their_bonds": {"H to 1 Ti; Si to 1 Si and 1 Ti": 1}, "bonds_to_the_slab_Å": {"H–Ti": "1.99", "Si–Si": "2.31", "Si–Ti": "2.89"}, "mean_bader_charge_e": -0.12, "work_function_eV": 4.73, "largest_move_of_a_slab_atom_Å": 0.25, "the_last_copy's_wavenumbers_cm-1": "93 160 303 308 450 567 760 870 1110 1751 2150 2170", "structure_Å": "Si 9.21 7.91 1.51"}}, {"copies": 5, "per_nm²": 3.7, "each_further_copy_eV": {"rev-vdW-DF2": -0.66, "r²SCAN+rVV10": -0.72, "optB88-vdW": -0.63, "RPBE": -0.13, "range": "0.59 eV, 110% of their mean size (0.09 eV without RPBE)", "signs": "agree"}, "mean_of_all_copies_eV": {"rev-vdW-DF2": -0.72, "r²SCAN+rVV10": -0.79, "optB88-vdW": -0.68, "RPBE": -0.19}, "in_rev-vdW-DF2": {"copies_by_their_bonds": {"H to 1 Ti; Si to 1 Si and 1 Ti": 3, "Si to 1 Si": 2}, "bonds_to_the_slab_Å": {"H–Ti": "1.93 to 1.97", "Si–Si": "2.31 to 2.37", "Si–Ti": "2.84 to 2.87"}, "to_the_nearest_other_copy_Å": "3.73 to 4.11", "mean_bader_charge_e": -0.09, "work_function_eV": 4.45, "largest_move_of_a_slab_atom_Å": 0.27, "the_last_copy_is_bonded": "Si to 1 Si", "the_last_copy's_wavenumbers_cm-1": "66 111 147 273 466 481 830 894 901 2106 2120 2131", "structure_Å": "Si 9.02 8.14 1.46; Si 5.66 0.87 1.47; Si 0.39 5.51 1.42; Si 2.00 2.19 1.97; Si 1.36 9.38 2.41"}}, {"copies": 7, "per_nm²": 5.2, "each_further_copy_eV": {"rev-vdW-DF2": -0.44, "r²SCAN+rVV10": -0.47, "optB88-vdW": -0.46, "RPBE": 0.05, "range": "0.52 eV, 146% of their mean size (0.03 eV without RPBE)", "signs": "differ, but only by RPBE's"}, "mean_of_all_copies_eV": {"rev-vdW-DF2": -0.64, "r²SCAN+rVV10": -0.7, "optB88-vdW": -0.62, "RPBE": -0.12}, "in_rev-vdW-DF2": {"copies_by_their_bonds": {"Si to 1 Si": 4, "H to 1 Ti; Si to 1 Si and 1 Ti": 3}, "bonds_to_the_slab_Å": {"H–Ti": "1.91 to 1.98", "Si–Si": "2.31 to 2.37", "Si–Ti": "2.82 to 2.89"}, "to_the_nearest_other_copy_Å": "3.76 to 4.03", "mean_bader_charge_e": -0.06, "work_function_eV": 4.55, "largest_move_of_a_slab_atom_Å": 0.28, "the_last_copy_is_bonded": "Si to 1 Si", "the_last_copy's_wavenumbers_cm-1": "94 114 228 271 468 477 825 898 903 2109 2123 2132", "structure_Å": "Si 3.61 12.79 1.45; Si 0.36 5.47 1.45; Si 3.89 7.11 2.39; Si 0.68 0.24 2.23; Si 8.48 6.94 1.95; Si 6.71 10.21 1.42; Si 9.13 2.57 2.41"}}, {"copies": 10, "per_nm²": 7.4, "each_further_copy_eV": {"rev-vdW-DF2": -0.04, "r²SCAN+rVV10": -0.08, "optB88-vdW": 0.0, "RPBE": 0.72, "range": "0.80 eV, 381% of their mean size (0.08 eV without RPBE)", "signs": "differ, but only by RPBE's"}, "mean_of_all_copies_eV": {"rev-vdW-DF2": -0.46, "r²SCAN+rVV10": -0.51, "optB88-vdW": -0.43, "RPBE": 0.13}, "in_rev-vdW-DF2": {"copies_by_their_bonds": {"Si to 1 Si": 6, "H to 1 Ti; Si to 1 Si and 1 Ti": 4}, "bonds_to_the_slab_Å": {"H–Ti": "1.93 to 1.95", "Si–Si": "2.28 to 2.40", "Si–Ti": "2.82 to 2.88"}, "to_the_nearest_other_copy_Å": "3.33 to 3.80", "mean_bader_charge_e": -0.08, "work_function_eV": 4.53, "largest_move_of_a_slab_atom_Å": 0.35, "the_last_copy_is_bonded": "H to 1 Ti; Si to 1 Si and 1 Ti", "the_last_copy's_wavenumbers_cm-1": "165 205 295 405 443 571 749 889 1194 1662 2163 2213", "structure_Å": "Si -1.64 11.67 2.43; Si 3.41 7.03 2.39; Si 8.67 2.26 2.49; Si 1.49 9.94 2.19; Si 6.55 5.38 2.25; Si 2.58 3.61 1.35; Si 6.58 10.09 1.39; Si -0.49 4.73 1.97; Si 5.35 1.12 1.38; Si 9.55 7.73 1.38"}}, {"copies": 11, "per_nm²": 8.1, "mean_of_all_copies_eV": {"rev-vdW-DF2": -0.35, "r²SCAN+rVV10": -0.39, "optB88-vdW": -0.32, "RPBE": 0.26}, "in_rev-vdW-DF2": {"copies_by_their_bonds": {"Si to 1 Si": 7, "H to 1 Ti; Si to 1 Si and 1 Ti": 3, "H to 1 Ti (×2); Si to 1 Si and 2 Ti": 1}, "bonds_to_the_slab_Å": {"H–Ti": "1.87 to 1.96", "Si–Si": "2.27 to 2.41", "Si–Ti": "2.81 to 2.86"}, "to_the_nearest_other_copy_Å": "3.25 to 3.69", "mean_bader_charge_e": -0.09, "work_function_eV": 4.68, "largest_move_of_a_slab_atom_Å": 1.33, "the_last_copy_is_bonded": "H to 1 Ti; Si to 1 Si and 1 Ti", "the_last_copy's_wavenumbers_cm-1": "170 205 327 340 502 588 672 867 1207 1712 2202 2261", "structure_Å": "Si 2.68 2.47 1.87; Si 8.78 2.09 2.51; Si 1.31 9.03 2.40; Si 6.95 10.07 1.35; Si 6.27 4.79 2.42; Si 4.84 8.17 2.93; Si -1.40 11.53 2.40; Si 2.80 5.97 1.02; Si 11.01 4.61 1.97; Si 9.72 7.66 1.38; Si 5.69 0.74 1.35"}}, {"copies": 12, "per_nm²": 8.8, "mean_of_all_copies_eV": {"rev-vdW-DF2": -0.21, "r²SCAN+rVV10": -0.24, "optB88-vdW": -0.16, "RPBE": 0.43}, "in_rev-vdW-DF2": {"copies_by_their_bonds": {"Si to 1 Si": 8, "H to 1 Ti; Si to 1 Si and 1 Ti": 2, "H to 1 Ti; Si to 1 Si and 2 Ti": 1, "H to 1 Ti (×2); Si to 1 Si and 2 Ti": 1}, "bonds_to_the_slab_Å": {"H–Ti": "1.83 to 1.94", "Si–Si": "2.28 to 2.53", "Si–Ti": "2.58 to 2.87"}, "to_the_nearest_other_copy_Å": "2.96 to 3.67", "contacts_of_bonding_length_between_copies": {"H–Si": 1}, "mean_bader_charge_e": -0.09, "work_function_eV": 4.58, "largest_move_of_a_slab_atom_Å": 0.5, "the_last_copy_is_bonded": "H to 1 Ti (×2); Si to 1 Si and 2 Ti", "the_last_copy's_wavenumbers_cm-1": "209 223 308 538 599 655 784 890 1317 1380 1470 2167", "structure_Å": "Si 8.48 1.88 2.54; Si 9.13 7.90 1.37; Si 1.86 2.76 1.96; Si 5.02 2.93 0.91; Si 1.01 8.70 2.44; Si 11.61 -0.07 2.51; Si 6.27 10.47 1.33; Si 4.59 7.77 2.31; Si 2.71 11.65 1.98; Si 6.73 5.15 2.49; Si 10.64 4.59 1.87; Si 2.36 5.51 0.99"}}, {"copies": 13, "per_nm²": 9.6, "each_further_copy_eV": {"rev-vdW-DF2": 1.31, "r²SCAN+rVV10": 1.28, "optB88-vdW": 1.65, "RPBE": 2.08, "range": "0.80 eV, 51% of their mean size (0.37 eV without RPBE)", "signs": "agree"}, "mean_of_all_copies_eV": {"rev-vdW-DF2": -0.09, "r²SCAN+rVV10": -0.12, "optB88-vdW": -0.02, "RPBE": 0.55}, "in_rev-vdW-DF2": {"copies_by_their_bonds": {"Si to 1 Si": 8, "H to 1 Ti; Si to 1 Si and 1 Ti": 2, "H to 1 Ti; Si to 1 Si and 2 Ti": 1, "H to 1 Ti (×2); Si to 1 Si and 2 Ti": 1, "H to 1 Ti; Si to 2 Si and 1 Ti": 1}, "bonds_to_the_slab_Å": {"H–Ti": "1.78 to 1.95", "Si–Si": "2.27 to 2.54", "Si–Ti": "2.49 to 2.87"}, "to_the_nearest_other_copy_Å": "2.94 to 3.56", "contacts_of_bonding_length_between_copies": {"H–Si": 5}, "mean_bader_charge_e": -0.13, "work_function_eV": 4.48, "largest_move_of_a_slab_atom_Å": 0.51, "the_last_copy_is_bonded": "H to 1 Ti; Si to 2 Si and 1 Ti", "the_last_copy's_wavenumbers_cm-1": "237 271 317 409 630 766 855 966 1015 1521 1669 2058", "structure_Å": "Si 8.52 2.32 2.46; Si 8.81 8.15 1.32; Si 1.56 2.63 1.76; Si 4.98 2.91 1.01; Si 0.69 8.53 2.69; Si 11.10 -0.12 2.57; Si 6.23 10.41 1.32; Si 4.19 7.41 2.51; Si 3.42 11.27 1.84; Si 6.92 5.52 2.31; Si 10.85 5.19 1.87; Si 2.29 5.40 0.91; Si 0.38 11.19 1.31"}}, {"copies": 15, "per_nm²": 11.1, "mean_of_all_copies_eV": {"rev-vdW-DF2": 0.24, "r²SCAN+rVV10": 0.26, "optB88-vdW": 0.32, "RPBE": 0.91}, "in_rev-vdW-DF2": {"copies_by_their_bonds": {"Si to 1 Si": 10, "H to 1 Ti; Si to 2 Si and 2 Ti": 5}, "bonds_to_the_slab_Å": {"H–Ti": "1.81", "Si–Si": "2.42 to 2.76", "Si–Ti": "2.55 to 2.63"}, "to_the_nearest_other_copy_Å": "3.09 to 3.23", "contacts_of_bonding_length_between_copies": {"H–Si": 5}, "mean_bader_charge_e": -0.11, "work_function_eV": 4.82, "largest_move_of_a_slab_atom_Å": 1.05, "the_last_copy_is_bonded": "Si to 1 Si", "the_last_copy's_wavenumbers_cm-1": "197 210 259 446 477 560 828 898 940 2139 2160 2183", "structure_Å": "Si 8.17 7.00 2.62; Si 10.96 0.39 2.44; Si 7.40 0.36 0.64; Si -0.61 7.31 0.64; Si 0.27 9.66 2.44; Si 8.28 2.71 2.44; Si 5.61 5.03 2.44; Si 4.47 0.04 2.61; Si 2.94 7.35 2.44; Si -0.87 4.68 2.62; Si 1.80 2.36 2.62; Si 2.06 4.99 0.64; Si 4.73 2.68 0.64; Si 8.42 9.63 0.64; Si 5.50 9.31 2.62"}}], "denser_layers": "With 16 copies PET-MAD's relaxations left no such layer: a copy broke up (31 starts); two copies came within bonding distance (1 start). DFT didn't try that count. So the last row is where the search ended, and a real layer may saturate before or after it.", "lower_structures": ["In rev-vdW-DF2, with 10 in the cell, a start in which a copy broke up ended 0.17 eV a cell lower, so that layer is at best metastable.", "In rev-vdW-DF2, with 15 in the cell, a start in which a copy broke up ended 1.38 eV a cell lower, so that layer is at best metastable."], "whether_the_methods_agree_on_further_copies": {"margin_eV": 0.05, "on_each_member's_sign": {"agree": 3, "disagree": 1, "too_close_to_tell": 1}, "on_each_pair's_order": {"agree": 10, "disagree": 0}}, "doubts": ["Some of these results are doubtful; see the notes after them."], "notes_on_the_results": {"doubts": ["The layer of 14 has no energy. In DFT a copy broke up.", "With 11, 15 in the cell, atoms of the slab move by up to 1.3 Å, which the listed structures don't show. So those energies include a lifting of atoms or a rebuilding of the face, which wasn't searched for itself. They can lie several eV a cell above the lowest, so no further copy's energy is listed between such a row and the next."]}, "run_times": ["a search for a fragment's layers with the learned potential PET-MAD (170 atoms): 7,579 s on 16 vCPUs (AMD EPYC).", "anneals by molecular dynamics, and relaxations with a learned potential, and not DFT, 9 runs (94 to 150 atoms): 73 to 128 s each on one shared H100.", "relaxations with a learned potential, and not DFT, 9 runs (94 to 150 atoms): 1 to 3 s each on one shared H100.", "rev-vdW-DF2 relaxation of a slab in our DFT code, 40 runs (90 to 150 atoms): 52 to 882 s each on 16 vCPUs (AMD EPYC, Intel Xeon).", "rev-vdW-DF2 single point on a slab in our DFT code, with a search for lower electronic states, 10 runs (90 to 150 atoms): 31 to 585 s each on 16 vCPUs (AMD EPYC, Intel Xeon).", "r²SCAN+rVV10 single point on a slab in our DFT code, with a search for lower electronic states, 9 runs (90 to 150 atoms): 119 to 612 s each on 16 vCPUs (AMD EPYC, Intel Xeon).", "optB88-vdW single point on a slab in our DFT code, with a search for lower electronic states, 9 runs (90 to 150 atoms): 33 to 214 s each on 16 vCPUs (AMD EPYC, Intel Xeon).", "RPBE single point on a slab in our DFT code, with a search for lower electronic states, 9 runs (90 to 150 atoms): 31 to 155 s each on 16 vCPUs (AMD EPYC, Intel Xeon).", "rev-vdW-DF2 force constants of an adsorbate by finite differences in our DFT code, 8 runs (94 to 150 atoms): 262 to 670 s each on 16 vCPUs (AMD EPYC, Intel Xeon)."]}